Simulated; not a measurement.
{"formula": "Rh4AsP", "space_group": "P4/mmm", "property": "Bader charges", "method": {"name": "r²SCAN, with Bader's analysis of the density", "program": "our DFT code", "known_error": "In our tests on over 100 crystals, our DFT code's and VASP's mean charges of an element differed by 0.01 e in the median, and by about 0.3 e at most, in perchlorates, where our DFT code's match a calculation with all the electrons."}, "notes": ["A Bader charge is not an oxidation state: in a salt it's usually smaller, and in an alloy it also counts how the atoms share the space.", "Our own script averages the atoms' charges, and gives any maximum of the density on a bond between two like atoms of a non-metal or metalloid to those atoms.", "Electrons between the atoms, as in an electride, count as an atom's unless the density has a maximum there."], "structure": {"cell": {"a": 3.954, "c": 5.62}, "sites": [["Rh", "4i", 0, 0.5, 0.2584], ["As", "1a", 0, 0, 0], ["P", "1d", 0.5, 0.5, 0.5]], "relaxed_in": "r²SCAN", "starting_structure": "a calculated one from the Open Quantum Materials Database"}, "values": {"mean_charges_e": {"Rh": -0.07, "As": 0.22, "P": 0.07}, "mean_basin_volumes_Å3": {"Rh": 15.7, "As": 13.1, "P": 11.9}}, "ground_state": {"method": "r²SCAN", "program": "our DFT code", "energy_above_hull_meV_per_atom": 11, "magnetic_order": "none"}, "run_times": {"this_property": ["Our DFT code, r²SCAN single point with Bader charges (6 atoms, 972 k-points): 17 s on 4 vCPUs (AMD EPYC)."]}}